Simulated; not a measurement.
{"formula": "Ba3In2O5F2", "space_group": "I4/mmm", "property": "Raman spectrum", "method": {"name": "harmonic modes at Γ, from force constants, Born charges and Raman tensors by perturbation theory in r²SCAN, with Placzek's formula for a powder's areas at 532 nm and 300 K, off resonance", "program": "The DFT code, with our own scripts for the modes, their symmetries and their areas", "known_error": "In our tests on 40 insulators, half of 110 measured Raman lines were met within 1.4%, and nine in ten within 7%; the line of largest area was the one that is measured strongest in 8 of 10 crystals (whose spectra we took from memory), and no efficiency was set against a measured one."}, "notes": ["Strongest means of largest area. Widths aren't calculated, and a narrow line may stand taller.", "Only a few kinds of bond are examined in naming a mode's motion, so it may also stretch others.", "Wavevectors q are in the reciprocal axes of the conventional cell.", "The remaining notes are on the crystal's structure and ground state.", "The gap of an oxide of Zn, Cd, In or tetravalent Sn in r²SCAN is often half the real one."], "caution": "Some of these results are doubtful; see the notes after them.", "values": {"lines_allowed_by_symmetry": 10, "strongest_line_cm-1": 121, "strongest_line_percent_of_area": 44, "strongest_line_efficiency_1e-9_per_cm_per_sr": 81, "total_efficiency_1e-9_per_cm_per_sr": 180, "lines": [{"frequency_cm-1": 51, "symmetry": "Eg", "area_percent_of_strongest": 7, "kinetic_energy_and_motion": "Ba 65%, In 24%"}, {"frequency_cm-1": 113, "symmetry": "Eg", "area_percent_of_strongest": 20, "kinetic_energy_and_motion": "F 50%, In 25%, Ba 21%"}, {"frequency_cm-1": 121, "symmetry": "A1g", "area_percent_of_strongest": 100, "kinetic_energy_and_motion": "Ba 78%"}, {"frequency_cm-1": 150, "symmetry": "Eg", "area_percent_of_strongest": 2, "kinetic_energy_and_motion": "F 49%, In 36%"}, {"frequency_cm-1": 185, "symmetry": "A1g", "area_percent_of_strongest": 2, "kinetic_energy_and_motion": "In 78%"}, {"frequency_cm-1": 201, "symmetry": "B1g", "area_percent_of_strongest": 27, "kinetic_energy_and_motion": "O 100%"}, {"frequency_cm-1": 235, "symmetry": "A1g", "area_percent_of_strongest": 2, "kinetic_energy_and_motion": "F 96%"}, {"frequency_cm-1": 255, "symmetry": "Eg", "area_percent_of_strongest": 46, "kinetic_energy_and_motion": "O 89%"}, {"frequency_cm-1": 403, "symmetry": "A1g", "area_percent_of_strongest": 21, "kinetic_energy_and_motion": "O 85%"}, {"frequency_cm-1": 587, "symmetry": "Eg", "area_percent_of_strongest": "<1", "kinetic_energy_and_motion": "O 94%; stretches In–O"}], "optical_modes_by_where_symmetry_allows_them": {"Raman": "4A1g + B1g + 5Eg", "infrared": "5A2u + 6Eu", "neither Raman nor infrared": "B2u"}, "mean_electronic_permittivity": 3.59}, "structure": {"cell": {"a": 4.2, "c": 22.729}, "sites": [["Ba", "2a", 0, 0, 0], ["Ba", "4e", 0, 0, 0.1765], ["In", "4e", 0, 0, 0.4082], ["O", "2b", 0, 0, 0.5], ["O", "8g", 0, 0.5, 0.1039], ["F", "4e", 0, 0, 0.296]], "relaxed_in": "r²SCAN", "starting_structure": "a calculated one from the Materials Project"}, "ground_state": {"method": "r²SCAN", "program": "dft", "energy_above_hull_meV_per_atom": 10, "magnetic_order": "none"}, "notes_on_the_results": {"notes": ["In the vibration at 121 cm⁻¹, with the largest move of an atom taken as 0.1 Å, the first-order changes of length include 0.00 to +0.04 Å for In–O (2.09 to 2.12 Å long, and changing most at 2.09), 0.00 to +0.06 Å for Ba–O (2.67 to 3.16 Å long, and changing most at 3.16) and −0.13 to −0.01 Å for Ba–F (2.72 to 3.03 Å long, and changing most at 2.72).", "For the three strongest lines, the sites with at least 15% of the kinetic energy are: Ba2 (78%) in the A1g line at 121 cm⁻¹; O2 (89%) in the Eg line at 255 cm⁻¹; O2 (100%) in the B1g line at 201 cm⁻¹. An element's sites are numbered in the structure's order.", "Its harmonic spectrum, by frozen waves, has a mode of 53i cm⁻¹ at q = (1/2, 1/2, 0), so the crystal may distort at 0 K, and all of this is for the undistorted structure."]}, "run_times": {"this_property": ["r²SCAN DFPT Γ-point phonons, permittivity and Born charges with their ground state (12 atoms, 49 k-points, further k-points of its own for the field's response): 19 s on 16 vCPUs (AMD EPYC).", "r²SCAN DFPT Raman tensors and χ⁽²⁾ with their ground state (12 atoms, 4×4×4 k-mesh, 6×6×6 k-mesh for the density and further k-points of its own for the field's response): 69 s on 16 vCPUs (AMD EPYC).", "Together these used 23 vCPU-minutes."]}}